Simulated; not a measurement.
{"formula": "CsLiNd2Se4", "space_group": "Cmcm", "property": "effective masses", "method": {"name": "r²SCAN+rVV10 without spin–orbit coupling or phonons, as the bare bands' conductivity masses, averaged over each edge's carriers at 300 K", "program": "Our DFT code and BoltzTraP2 26.3.1", "known_error": "We have no test with 4f electrons in the core, and in our tests against HSE06 with spin–orbit coupling, r²SCAN's mean masses were 8% off for the electrons of 12 semiconductors and 13% off for the holes of nine, which were mostly too light."}, "notes": ["A carrier's mass is the harmonic mean over directions.", "The distance to the next band is the least at one k-point, among the states within 0.1 eV of the edge.", "Real 4f levels, which are left out, can lie within the gap, and then take the place of a band edge.", "Coordinates of k are in the reciprocal axes of the conventional cell.", "The remaining notes are on the crystal's structure and ground state.", "Nd is calculated as trivalent, with its 4f electrons held in the core, so their moment and levels are left out. Its PAW file is pslibrary's, regenerated with an added f projector that was set by agreement with VASP.", "The gap in r²SCAN+rVV10 is typically 20 to 30% too narrow, by our tests."], "caution": "Some of these results are doubtful; see the notes after them.", "values": {"electron_mass_mₑ": 0.53, "electron_masses_by_direction_mₑ": {"along a": 0.27, "along b": 0.8, "along c": 1.6}, "electron_density_of_states_mass_mₑ": 0.67, "effective_density_of_conduction_states_at_300_K_per_cm3": 1.4e+19, "conduction_bottom_at": "zone-boundary point k = (0, 1, 0)", "distance_to_the_next_conduction_band_eV": 0.01, "hole_mass_mₑ": 1.3, "hole_masses_by_direction_mₑ": {"along c": 0.71, "along a": 1.8, "along b": 4.0}, "hole_density_of_states_mass_mₑ": 3.6, "effective_density_of_valence_states_at_300_K_per_cm3": 1.7e+20, "valence_top_at": "near k = (0, 1, 0.39)", "distance_to_the_next_valence_band_eV": 0.0}, "structure": {"cell": {"a": 4.325, "b": 14.628, "c": 14.936}, "sites": [["Cs", "4c", 0, 0.1058, 0.25], ["Li", "4c", 0, 0.8294, 0.25], ["Nd", "8f", 0, 0.3659, 0.0598], ["Se", "4a", 0, 0, 0], ["Se", "4c", 0, 0.4162, 0.25], ["Se", "8f", 0, 0.2606, 0.6072]], "relaxed_in": "r²SCAN+rVV10", "starting_structure": "a calculated one from the Alexandria database"}, "ground_state": {"method": "r²SCAN+rVV10", "program": "our DFT code", "energy_above_hull_meV_per_atom": 0, "magnetic_order_without_4f_moments": "none"}, "notes_on_the_results": {"notes": ["HSE06 puts the valence top at Γ, so the holes' masses may differ from these."]}, "run_times": {"this_property": ["Our DFT code, r²SCAN+rVV10 single point with band energies, 6 runs (16 atoms, 24 k-points): from 6 s (bands at 40 k-points) to 62 s (bands at 320 k-points) on 16 vCPUs, summing to 3.5 min.", "Our DFT code, r²SCAN+rVV10 single point with band energies (16 atoms, 24 k-points, bands at 1 k-point): 25 s on 4 vCPUs (Intel Xeon).", "BoltzTraP2, band interpolation and Boltzmann transport (16 atoms, 8 bands, 654 irreducible k-points): 27 s on 4 vCPUs (AMD EPYC).", "Together these used 59 vCPU-minutes."]}}